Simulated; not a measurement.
{"material": "amorphous Be₂Ta₂O₇ on 4H-SiC", "family": "amorphous insulators on GaN and silicon carbide", "design": {"channel": "4H-SiC", "host": "Be", "guest": "Ta", "share": 0.5, "nitrogen": 0}, "what": "one cell of amorphous Be₂Ta₂O₇", "formula": "Be20Ta20O70", "method": "Quenched from the melt with the learned potential PET-MAD, which also gave the vibrations, and relaxed with its cell in r²SCAN (our DFT code). The gap with vibrations is from one snapshot, so its difference from the gap at rest is noisy. A gap is at Γ. It passes over one filled level for every 20 anions, and up to as many empty ones that are spread over fewer than ten atoms. The optical permittivity is from r²SCAN in VASP.", "check_against_measurements": {"summary": "Barriers for holes were compared with 18 photoemission values from three groups, mostly of simple oxides on GaN. A change of insulator within one group's values was 0.63 eV off, against 1.03 eV for predicting no change, but among the metal oxides alone it was hardly better than predicting no change. Barriers for electrons failed the same check (1.6 eV off, no better than no change), and oxynitrides, the interface's own dipole and the other properties are unchecked.", "properties": {"barrier for holes": {"bar": "missed, with an error in a change of 0.63 eV, where 0.5 was allowed and predicting no change gives 1.03", "least_change_taken_as_resolved": "0.65 eV"}}, "failed": {"barrier for electrons": "an error in a change of 1.63 eV, against a bar of 0.50 and 1.60 for predicting no change"}}, "known_limit": "Against 12 measured cases on GaN and SiC, ten of this method's conduction edges were within about 0.8 eV, as often high as low. MgO's was about 3 eV too low, and that of an oxide of Al and Ti 1.5 eV too high. So a change in the barrier for electrons between insulators was no better than predicting none.", "caveats": ["By our own rule, a cell is partly crystallised if its cations' strongest Bragg peak is over half a perfect crystal's. Glassy ones have 0.15 to 0.4 of it, and some lie between.", "The hybrid's gaps of these glasses can miss those of real films by about 2 eV either way. Silica's is 9.9 eV against a measured 8.9 (Afanas'ev and Stesmans, 2000), and MgO's barriers on GaN are 2.3 eV for holes and 0.1 for electrons, against a measured 1.2 and 2.8 (Supardan and colleagues, 2019)."], "quench_ps": 14.4, "partly_crystallised": false, "density_g_cm3": 5.507, "optical_permittivity_zz": 3.265, "gap_ev": {"r2scan": 4.098, "hse06": 5.201, "dielectric_dependent_pbe0": 6.502, "dielectric_dependent_pbe0_with_vibrations": 6.404}, "cations": {"Be": {"anions_around": 3.65, "median_bond_angstrom": 1.608}, "Ta": {"anions_around": 5.25, "median_bond_angstrom": 1.941}}, "largest_force_left_ev_angstrom": 0.047, "structure_from_learned_potential": {"lattice_angstrom": [[11.395, 0.0, 0.0], [0.0, 11.395, 0.0], [0.0, 0.0, 11.395]], "sites_fractional": [["O", 0.9392, 0.1726, 0.1951], ["Be", 0.9233, 0.4856, 0.3862], ["O", 0.9773, 0.8216, 0.463], ["O", 0.3118, 0.4323, 0.1059], ["Be", 0.1546, 0.1557, 0.6888], ["O", 0.7631, 0.0782, 0.0417], ["Be", 0.4381, 0.9436, 0.493], ["O", 0.5453, 0.9098, 0.3867], ["O", 0.9101, 0.5175, 0.7886], ["Ta", 0.637, 0.4293, 0.3351], ["O", 0.9825, 0.8837, 0.6987], ["Ta", 0.2725, 0.233, 0.0714], ["O", 0.3616, 0.8243, 0.463], ["Ta", 0.2517, 0.4995, 0.9601], ["O", 0.6716, 0.3181, 0.7725], ["O", 0.1573, 0.945, 0.3966], ["O", 0.4854, 0.9418, 0.6285], ["Ta", 0.6355, 0.9804, 0.0221], ["Be", 0.1073, 0.0666, 0.9246], ["O", 0.5401, 0.5037, 0.4462], ["O", 0.9732, 0.6156, 0.3377], ["Be", 0.4384, 0.8132, 0.3389], ["Be", 0.3027, 0.1434, 0.3449], ["O", 0.3781, 0.606, 0.557], ["Ta", 0.5184, 0.2296, 0.1793], ["O", 0.4467, 0.2745, 0.7727], ["O", 0.2304, 0.4661, 0.7927], ["O", 0.0877, 0.1034, 0.7909], ["Be", 0.1521, 0.3355, 0.8124], ["Ta", 0.6988, 0.164, 0.7467], ["O", 0.143, 0.2703, 0.1609], ["O", 0.6639, 0.2753, 0.3908], ["Ta", 0.6118, 0.7062, 0.1554], ["O", 0.9331, 0.4766, 0.5253], ["O", 0.087, 0.5211, 0.991], ["Ta", 0.3281, 0.9282, 0.9644], ["O", 0.1681, 0.1708, 0.3794], ["Ta", 0.8634, 0.8737, 0.5792], ["O", 0.8394, 0.3344, 0.9994], ["Ta", 0.7737, 0.1489, 0.442], ["O", 0.5998, 0.0505, 0.826], ["Be", 0.8955, 0.1249, 0.0707], ["Ta", 0.3503, 0.3735, 0.693], ["O", 0.8524, 0.1499, 0.7834], ["O", 0.0185, 0.3197, 0.8522], ["O", 0.6659, 0.8661, 0.9144], ["O", 0.9801, 0.8617, 0.2507], ["Ta", 0.7039, 0.4338, 0.0453], ["Ta", 0.1506, 0.5736, 0.3343], ["O", 0.4773, 0.3749, 0.2639], ["O", 0.1785, 0.0532, 0.6022], ["O", 0.4648, 0.0028, 0.0206], ["O", 0.779, 0.7108, 0.2002], ["Be", 0.3889, 0.4909, 0.462], ["O", 0.0426, 0.4167, 0.3251], ["O", 0.1915, 0.668, 0.2123], ["O", 0.2307, 0.3175, 0.9344], ["O", 0.2031, 0.2766, 0.6979], ["O", 0.5413, 0.7069, 0.7598], ["O", 0.1834, 0.6597, 0.46], ["O", 0.9175, 0.2309, 0.4188], ["O", 0.5867, 0.4274, 0.9405], ["O", 0.4458, 0.2405, 0.0356], ["Be", 0.2854, 0.9096, 0.3751], ["O", 0.5647, 0.0807, 0.209], ["O", 0.7195, 0.8903, 0.6713], ["Be", 0.619, 0.9777, 0.2841], ["Ta", 0.1408, 0.9205, 0.7019], ["Be", 0.2661, 0.7795, 0.1833], ["O", 0.3498, 0.1918, 0.2291], ["O", 0.735, 0.0393, 0.3354], ["O", 0.8202, 0.5492, 0.0034], ["O", 0.3438, 0.0439, 0.4285], ["O", 0.8554, 0.7004, 0.6209], ["O", 0.6858, 0.5179, 0.6241], ["Be", 0.2898, 0.7259, 0.5349], ["Ta", 0.0382, 0.247, 0.2987], ["Be", 0.1998, 0.0535, 0.4651], ["Ta", 0.8447, 0.5447, 0.6389], ["O", 0.7891, 0.4782, 0.3521], ["O", 0.9904, 0.1102, 0.9755], ["O", 0.2734, 0.813, 0.0541], ["O", 0.5394, 0.6968, 0.0134], ["O", 0.3359, 0.8618, 0.2586], ["O", 0.2226, 0.8002, 0.6415], ["O", 0.6365, 0.5304, 0.1763], ["O", 0.4817, 0.4816, 0.7341], ["O", 0.3503, 0.6182, 0.9248], ["Be", 0.3614, 0.4387, 0.2339], ["Be", 0.6302, 0.8213, 0.447], ["Be", 0.9724, 0.1717, 0.8496], ["Ta", 0.5737, 0.8857, 0.7503], ["O", 0.7649, 0.8173, 0.4271], ["O", 0.2327, 0.0836, 0.0033], ["O", 0.1881, 0.9256, 0.8606], ["O", 0.3009, 0.4899, 0.3432], ["O", 0.6819, 0.1472, 0.5846], ["O", 0.6377, 0.8827, 0.1618], ["Be", 0.5511, 0.3771, 0.8093], ["Be", 0.047, 0.8892, 0.368], ["O", 0.5899, 0.7326, 0.5353], ["O", 0.8681, 0.0286, 0.5302], ["Be", 0.4635, 0.7005, 0.8934], ["Ta", 0.8824, 0.7542, 0.3177], ["Ta", 0.5361, 0.6064, 0.6178], ["Ta", 0.9438, 0.4495, 0.9335], ["O", 0.4227, 0.8457, 0.8579], ["O", 0.5086, 0.7087, 0.2771], ["O", 0.3696, 0.3734, 0.5342], ["O", 0.6674, 0.3124, 0.1621]]}, "structure_after_r2scan": {"lattice_angstrom": [[11.062, 0.03, 0.01], [0.03, 11.667, -0.093], [0.01, -0.093, 11.493]], "sites_fractional": [["O", 0.9407, 0.1774, 0.194], ["Be", 0.9269, 0.4813, 0.3892], ["O", 0.9774, 0.8281, 0.459], ["O", 0.3187, 0.434, 0.1071], ["Be", 0.1547, 0.1517, 0.6876], ["O", 0.7595, 0.0793, 0.0515], ["Be", 0.4295, 0.9417, 0.4935], ["O", 0.541, 0.9062, 0.3885], ["O", 0.9209, 0.5226, 0.7882], ["Ta", 0.6356, 0.4225, 0.3322], ["O", 0.9752, 0.8891, 0.6998], ["Ta", 0.2825, 0.228, 0.0728], ["O", 0.3502, 0.8263, 0.4585], ["Ta", 0.2623, 0.4933, 0.9597], ["O", 0.6987, 0.3474, 0.7661], ["O", 0.148, 0.9581, 0.3851], ["O", 0.4721, 0.9412, 0.6268], ["Ta", 0.6357, 0.9744, 0.0438], ["Be", 0.1047, 0.0665, 0.9206], ["O", 0.5414, 0.499, 0.4428], ["O", 0.9699, 0.6116, 0.3433], ["Be", 0.4315, 0.8132, 0.3374], ["Be", 0.3056, 0.14, 0.3458], ["O", 0.3744, 0.6091, 0.5576], ["Ta", 0.5312, 0.2211, 0.1924], ["O", 0.4881, 0.2685, 0.7519], ["O", 0.244, 0.4513, 0.7937], ["O", 0.083, 0.1041, 0.7877], ["Be", 0.1648, 0.3268, 0.8164], ["Ta", 0.6825, 0.1902, 0.7419], ["O", 0.152, 0.2712, 0.1643], ["O", 0.6525, 0.2609, 0.3715], ["Ta", 0.6089, 0.6975, 0.1592], ["O", 0.9371, 0.4759, 0.5265], ["O", 0.0934, 0.5144, 0.9892], ["Ta", 0.3202, 0.927, 0.9698], ["O", 0.1709, 0.1758, 0.3824], ["Ta", 0.8569, 0.8727, 0.5782], ["O", 0.8389, 0.3355, 0.9938], ["Ta", 0.774, 0.1462, 0.4417], ["O", 0.5892, 0.0602, 0.8015], ["Be", 0.8935, 0.1284, 0.0716], ["Ta", 0.3662, 0.3609, 0.6914], ["O", 0.8363, 0.1568, 0.7855], ["O", 0.0242, 0.3174, 0.8503], ["O", 0.6575, 0.8842, 0.9146], ["O", 0.978, 0.8515, 0.246], ["Ta", 0.7025, 0.4324, 0.0438], ["Ta", 0.1518, 0.5763, 0.3355], ["O", 0.4738, 0.3658, 0.2651], ["O", 0.1721, 0.0513, 0.599], ["O", 0.4632, 0.9984, 0.0246], ["O", 0.7779, 0.6975, 0.2061], ["Be", 0.3905, 0.4948, 0.4647], ["O", 0.0455, 0.416, 0.3255], ["O", 0.1929, 0.6686, 0.2158], ["O", 0.2453, 0.3122, 0.9375], ["O", 0.2207, 0.2617, 0.7052], ["O", 0.5377, 0.7111, 0.7639], ["O", 0.1785, 0.6619, 0.4614], ["O", 0.9189, 0.2277, 0.42], ["O", 0.5819, 0.4279, 0.9386], ["O", 0.4611, 0.2337, 0.0466], ["Be", 0.2774, 0.9134, 0.3698], ["O", 0.569, 0.0689, 0.2114], ["O", 0.7102, 0.881, 0.6679], ["Be", 0.6202, 0.9706, 0.2921], ["Ta", 0.1366, 0.9257, 0.7036], ["Be", 0.261, 0.7798, 0.1819], ["O", 0.356, 0.1814, 0.2306], ["O", 0.738, 0.0332, 0.3391], ["O", 0.8192, 0.5451, 0.0036], ["O", 0.3425, 0.0425, 0.4289], ["O", 0.8692, 0.7016, 0.6149], ["O", 0.688, 0.5334, 0.6245], ["Be", 0.2844, 0.7291, 0.534], ["Ta", 0.0415, 0.2506, 0.298], ["Be", 0.1946, 0.0573, 0.4632], ["Ta", 0.8527, 0.5507, 0.6399], ["O", 0.793, 0.4625, 0.3516], ["O", 0.986, 0.113, 0.9727], ["O", 0.2637, 0.8112, 0.0534], ["O", 0.5436, 0.7008, 0.0137], ["O", 0.3311, 0.8648, 0.2549], ["O", 0.2184, 0.8056, 0.6428], ["O", 0.629, 0.5253, 0.1783], ["O", 0.4832, 0.4819, 0.7333], ["O", 0.3525, 0.6172, 0.9251], ["Be", 0.3627, 0.4379, 0.2348], ["Be", 0.6227, 0.8171, 0.4484], ["Be", 0.9635, 0.1724, 0.8486], ["Ta", 0.5644, 0.9034, 0.7534], ["O", 0.7597, 0.8135, 0.428], ["O", 0.2329, 0.0853, 0.0039], ["O", 0.1777, 0.9319, 0.8649], ["O", 0.3047, 0.4929, 0.3449], ["O", 0.6794, 0.1699, 0.5809], ["O", 0.6434, 0.8711, 0.1715], ["Be", 0.5728, 0.3967, 0.8026], ["Be", 0.0395, 0.894, 0.3609], ["O", 0.5802, 0.7309, 0.5325], ["O", 0.858, 0.0263, 0.5344], ["Be", 0.4645, 0.7037, 0.8941], ["Ta", 0.8823, 0.7498, 0.3214], ["Ta", 0.533, 0.6164, 0.6265], ["Ta", 0.9473, 0.4476, 0.9274], ["O", 0.4157, 0.8501, 0.8582], ["O", 0.5007, 0.7076, 0.2778], ["O", 0.3682, 0.3785, 0.5358], ["O", 0.6733, 0.3131, 0.1587]]}, "run_times": ["r²SCAN and HSE06 on the channel's crystal in our DFT code (8 atoms): 8 s on 16 vCPUs (Intel Xeon).", "melt, quench and vibrations of the glass with PET-MAD, 6 runs (110 atoms): 1,181 to 3,179 s each on 4 vCPUs (AMD EPYC, Intel Xeon).", "r²SCAN relaxation of the glass in our DFT code, 6 runs (110 atoms): 138 to 606 s each on 16 vCPUs (AMD EPYC, Intel Xeon).", "levels of the glass in our DFT code, once with HSE06 and twice with dielectric-dependent PBE0, 6 runs (110 atoms): 315 to 373 s each on 16 vCPUs (AMD EPYC, Intel Xeon).", "melt and quench of the insulator on the channel with PET-MAD, 10 runs (290 atoms): 1,152 to 1,842 s each on 16 vCPUs (AMD EPYC, Intel Xeon).", "r²SCAN relaxation of the stack in our DFT code, 10 runs (386 atoms): 238 to 728 s each on 16 vCPUs (Intel Xeon)."]}